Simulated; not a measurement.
{"material": "amorphous La₅₅Zr₂₃Lu₂₂ oxynitride with 47% N", "family": "amorphous high-κ oxides", "design": {"base": "La", "second": "Lu", "second_percent": 22, "third": "Zr", "third_percent": 23, "fourth": null, "fourth_percent": 0, "nitrogen": 47}, "nominal_atomic_percent": {"La": 23.83, "Lu": 9.53, "N": 26.63, "O": 30.03, "Zr": 9.97}, "method": "One cell of this glass, which learned potentials quenched from the melt and DFT then relaxed. One cell's values scatter about the glass's. Springs kept the hot anions from pairing. So fast a quench leaves more disorder than a real glass has, and the composition may really crystallise or unmix. VASP then calculated the cells in r²SCAN+rVV10 at one k-point, without spin. A cell counts as relaxed if no force is over 0.15 eV/Å. A learned potential proposes how the ions follow a strain or a field, and directions in which it slides are pinned. That can leave one cell's modulus a fifth too high. The moduli are Voigt's averages, an upper bound. Neighbours are counted within 1.32 times the cation's usual distance to its three nearest anions, and their means are over the cations. The mean bond length averages each kind of bond's median. The formation energy is from the elements' crystals and molecules, whose runs had their own cutoff and k-meshes, with no correction. The electrons' responses are plain r²SCAN's. The spectrum is of independent electrons on a finer mesh, with the empty bands raised by HSE06's shift. Tauc's line is fitted where α is 30,000 to 200,000 per cm, and no gap is given where it ends well below the cells' lowest transitions. The index is at 633 nm, from ε∞ in a finite field, with that spectrum's dispersion.", "check_against_measurements": {"summary": "Against measurements on dense films and bulk glasses of oxides and oxynitrides, this method's mean error, and its root-mean-square error in a change, were: density 1% low and 5% (45 cases); Young's modulus 18% low and 21% (29 cases); index 1% high and 3% (34 cases); dielectric constant κ 3% low and 37% (76 cases); Tauc gap 13% low and 23% (31 cases, and 1 with no value). Over amorphous materials of all sorts, they were 1% high and 2% for 50 bond lengths, and 1% high and 13% for 53 coordination numbers. No formation energy or thermal conductivity was compared.", "properties": {"density": {"bar": "met", "least_change_taken_as_resolved": "12%"}, "Young's modulus": {"bar": "missed, with an error in a change of 21% (23% among films), against a bar of 11% and 64% for predicting no change", "least_change_taken_as_resolved": "26%"}, "refractive index": {"bar": "missed, with an error in a change of 4.1% among films, against a bar of 3.5% and 19% for predicting no change", "least_change_taken_as_resolved": "7%"}, "dielectric constant κ": {"bar": "missed, with an error in a change of 37% (45% among films), against a bar of 15% and 90% for predicting no change", "least_change_taken_as_resolved": "57%"}, "Tauc gap": {"bar": "missed, with an error in a change of 23%, against a bar of 9% and 39% for predicting no change", "least_change_taken_as_resolved": "26%"}, "mean bond length": {"bar": "missed, with an error in a change of 2.7% among films, against a bar of 2% and 22% for predicting no change", "least_change_taken_as_resolved": "4%"}, "mean coordination number": {"bar": "missed, with an error in a change of 13% (15% among films), against a bar of 10% and 69% for predicting no change", "least_change_taken_as_resolved": "17%"}}}, "known_limit": "In the comparison with measurements, five of nine films with much La or Zr had a calculated κ of 1.6 to 1.8 times the measured one, though two of LaLuO₃ had a third too little. So a rise in κ that comes from adding either may not be real.", "atoms_in_the_cell": {"La": 23, "Lu": 9, "N": 26, "O": 29, "Zr": 10}, "density_g_per_cm3": 6.599, "youngs_modulus_gpa": 78.286, "mean_coordination": 5.571, "mean_bond_length_angstrom": 2.378, "formation_energy_ev_per_atom": -2.583, "static_dielectric_constant": 24.71, "refractive_index": 2.445, "tauc_gap_ev": 2.917, "bulk_modulus_gpa": 83.299, "shear_modulus_gpa": 29.138, "electronic_dielectric_constant": 5.523, "hse06_gap_between_levels_at_gamma_ev": 3.03, "failures": [], "structure_from_the_learned_potential": {"cubic_cell_side_angstrom": 11.815, "positions_angstrom": {"La": [[8.365, 11.713, 6.688], [8.587, 6.057, 1.604], [3.223, 6.403, 5.635], [4.423, 2.126, 10.498], [1.973, 3.261, 4.924], [11.286, 8.854, 1.317], [11.278, 5.819, 10.73], [5.801, 5.411, 3.699], [8.517, 11.05, 1.991], [8.598, 2.718, 4.222], [7.373, 1.635, 9.456], [2.919, 4.842, 0.326], [7.624, 4.938, 10.148], [5.776, 9.276, 4.318], [7.152, 6.966, 6.68], [11.388, 0.296, 3.629], [5.787, 9.643, 8.175], [0.044, 11.81, 7.074], [10.349, 4.955, 7.462], [2.172, 8.405, 10.23], [0.679, 8.899, 4.324], [10.911, 2.902, 1.221], [2.238, 0.295, 1.133]], "Lu": [[4.261, 5.153, 8.675], [9.608, 6.023, 4.514], [10.612, 2.196, 8.892], [1.722, 3.037, 8.561], [5.591, 7.569, 10.921], [5.473, 10.674, 0.346], [4.592, 2.382, 2.827], [2.792, 9.676, 6.829], [2.355, 11.508, 9.483]], "N": [[1.063, 10.058, 8.268], [8.665, 3.255, 8.323], [5.69, 5.255, 6.097], [10.247, 10.061, 3.366], [9.471, 0.245, 9.348], [6.723, 1.916, 5.933], [8.965, 3.89, 0.245], [10.532, 9.959, 6.449], [0.611, 1.093, 9.7], [1.416, 11.05, 5.355], [2.225, 10.039, 2.743], [6.648, 3.287, 2.628], [10.037, 7.18, 6.315], [1.501, 7.989, 6.32], [3.083, 3.896, 10.058], [7.562, 9.551, 5.909], [10.885, 7.291, 3.255], [6.537, 9.518, 10.504], [10.449, 4.379, 3.124], [7.679, 6.963, 4.095], [9.745, 10.214, 11.803], [4.41, 10.977, 5.745], [11.6, 0.559, 1.022], [1.545, 7.244, 1.368], [6.266, 0.082, 8.085], [7.315, 0.318, 11.787]], "O": [[1.387, 5.475, 4.297], [3.729, 4.19, 3.586], [1.676, 1.419, 3.356], [8.54, 4.576, 5.827], [3.789, 11.753, 11.155], [6.458, 10.035, 2.205], [4.227, 7.433, 3.487], [3.632, 9.719, 8.884], [4.173, 8.824, 0.34], [3.785, 1.743, 5.002], [3.699, 6.6, 10.345], [4.252, 0.259, 2.51], [6.402, 3.08, 11.201], [11.676, 4.013, 9.321], [9.475, 5.936, 9.274], [3.28, 1.267, 8.172], [0.098, 2.55, 7.056], [10.14, 7.08, 0.429], [5.71, 3.488, 8.592], [4.64, 8.173, 6.449], [9.85, 1.02, 5.241], [6.746, 6.261, 0.247], [0.664, 4.594, 0.836], [9.043, 1.569, 2.235], [0.339, 7.344, 9.243], [1.175, 10.389, 11.236], [2.714, 4.526, 7.155], [6.152, 6.559, 8.995], [3.606, 2.634, 0.906]], "Zr": [[11.687, 8.438, 7.516], [4.891, 0.941, 6.694], [3.046, 11.682, 4.251], [9.412, 8.942, 5.095], [0.3, 5.782, 2.66], [8.274, 10.71, 10.57], [6.909, 3.667, 6.894], [3.119, 8.359, 1.999], [7.562, 2.515, 0.948], [11.308, 11.58, 10.994]]}}, "structure_relaxed_by_dft": {"cubic_cell_side_angstrom": 11.788, "positions_angstrom": {"La": [[8.304, 11.758, 6.702], [8.506, 6.205, 1.53], [3.25, 6.381, 5.634], [4.434, 2.102, 10.486], [1.898, 3.297, 4.923], [11.286, 8.803, 1.279], [11.216, 5.784, 10.7], [5.781, 5.422, 3.648], [8.564, 11.077, 2.032], [8.613, 2.719, 4.201], [7.36, 1.655, 9.469], [2.957, 4.818, 0.325], [7.64, 4.962, 10.1], [5.757, 9.297, 4.295], [7.029, 6.949, 6.667], [11.401, 0.233, 3.629], [5.798, 9.69, 8.166], [0.043, 11.726, 7.057], [10.381, 4.931, 7.362], [2.182, 8.366, 10.241], [0.645, 8.682, 4.348], [10.894, 2.861, 1.218], [2.251, 0.275, 1.141]], "Lu": [[4.266, 5.108, 8.62], [9.598, 6.02, 4.438], [10.592, 2.187, 8.855], [1.721, 3.002, 8.55], [5.555, 7.571, 10.87], [5.485, 10.675, 0.401], [4.558, 2.348, 2.875], [2.802, 9.633, 6.835], [2.366, 11.485, 9.47]], "N": [[1.079, 10.038, 8.272], [8.645, 3.237, 8.255], [5.626, 5.246, 6.095], [10.282, 9.933, 3.454], [9.448, 0.258, 9.362], [6.703, 1.929, 5.874], [8.961, 3.981, 0.258], [10.408, 9.948, 6.633], [0.617, 1.111, 9.718], [1.39, 10.918, 5.336], [2.19, 9.973, 2.755], [6.606, 3.283, 2.617], [10.223, 7.201, 6.144], [1.529, 7.938, 6.377], [3.095, 3.859, 10.032], [7.513, 9.626, 5.902], [10.835, 7.127, 2.981], [6.559, 9.505, 10.485], [10.636, 4.206, 3.251], [7.629, 6.983, 4.108], [9.722, 10.232, 0.046], [4.382, 10.976, 5.762], [11.577, 0.519, 1.082], [1.575, 7.206, 1.243], [6.193, 0.154, 8.113], [7.278, 0.368, 0.024]], "O": [[1.397, 5.639, 4.319], [3.675, 4.205, 3.545], [1.691, 1.394, 3.378], [8.504, 4.609, 5.779], [3.792, 11.719, 11.149], [6.538, 10.043, 2.228], [4.222, 7.431, 3.471], [3.653, 9.677, 8.903], [4.18, 8.821, 0.349], [3.723, 1.767, 5.023], [3.673, 6.562, 10.3], [4.261, 0.183, 2.537], [6.386, 3.14, 11.158], [11.647, 4.016, 9.271], [9.445, 5.95, 9.099], [3.229, 1.263, 8.151], [0.097, 2.527, 6.989], [9.975, 7.152, 0.238], [5.688, 3.438, 8.529], [4.716, 8.147, 6.432], [9.738, 0.928, 5.132], [6.623, 6.245, 0.271], [0.677, 4.547, 0.785], [9.012, 1.623, 2.191], [0.312, 7.365, 9.294], [1.172, 10.358, 11.246], [2.68, 4.481, 7.106], [6.134, 6.513, 8.979], [3.6, 2.576, 0.921]], "Zr": [[11.656, 8.401, 7.557], [4.845, 0.972, 6.691], [3.002, 11.638, 4.268], [9.365, 8.979, 5.193], [0.36, 5.674, 2.618], [8.267, 10.715, 10.584], [6.906, 3.654, 6.853], [3.106, 8.327, 1.98], [7.539, 2.57, 0.943], [11.298, 11.552, 11.005]]}}, "run_times": ["melt and quench on the learned potential PET-MAD-S 1.6 (with VASP's single points, to correct its pressure), 6 runs (97 to 99 atoms): 6,484 to 8,503 s each on 4 vCPUs (AMD EPYC).", "r²SCAN+rVV10 relaxation in VASP, 6 runs (97 to 99 atoms): 2,915 to 13,914 s each on 16 vCPUs (AMD EPYC, Intel Xeon).", "r²SCAN response to a field in VASP, 4 runs (97 to 99 atoms): 4,102 to 8,169 s each on 16 vCPUs (AMD EPYC, Intel Xeon).", "r²SCAN+rVV10 force constants in VASP, 4 runs (97 to 99 atoms): 1,407 to 3,096 s each on 16 vCPUs (AMD EPYC, Intel Xeon).", "r²SCAN+rVV10 elastic constants in VASP, 5 runs (97 to 99 atoms): 2,084 to 4,466 s each on 16 vCPUs (AMD EPYC, Intel Xeon).", "HSE06 levels in VASP, 4 runs (97 to 99 atoms): 460 to 1,091 s each on 16 vCPUs (AMD EPYC, Intel Xeon).", "r²SCAN optical spectrum in VASP, 4 runs (97 to 99 atoms): 1,344 to 3,423 s each on 16 vCPUs (AMD EPYC).", "r²SCAN+rVV10 elastic constants in VASP, with no result: 7,730 s on 16 vCPUs (AMD EPYC)."]}